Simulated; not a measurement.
{"formula": "Sc11Pd4Ag9", "space_group": "Cmmm", "property": "orbital make-up of the electronic states", "method": {"name": "r²SCAN, with Löwdin's projections of the states", "program": "our DFT code", "known_error": "In our tests on 61 crystals, our DFT code and VASP agreed within 0.05 eV on a centre and 1 point on a share nine times in ten, but another choice of orbitals often changes a share by 10 to 60% of itself, and typically moves a centre by 0.1 eV, or by 0.3 for an early metal's d and 0.7 for a metal's p."}, "notes": ["Our DFT code projects the states on free atoms' orbitals, made orthogonal by Löwdin's method, and our own script averages over energy, so counts and shares are approximate.", "A shell's centre is the mean energy of the middle 80% of its filled states, over all its element's atoms, and its marks are the means around their 10% and 90% points. Its count includes its share of the bonds, so a formally empty shell has one too.", "Energies are from the Fermi level, and states are counted down to −12 eV, or −17 for Sc 3d. A shell may have gaps between its marks, so its centre is a mean and needn't be a level. Weight in a distant band can pull a mark far out, and the centre too.", "Densities of states are of both spins, and are converged to about 5%, except beside narrow peaks and in dips. Those at the Fermi level are averaged over about 0.1 eV, so beside a steep edge they take in its tail.", "The rest of the states lies in shells that aren't named, such as most elements' outer s, or in no orbital, as between the atoms. Most metals' empty p shells aren't projected on, so their neighbours' counts and shares take in part of that weight.", "The d shell of Sc is wide enough to take in part of the neighbours' states, so its weight in the filled states and at the Fermi level can be too high."], "structure": {"cell": {"a": 13.605, "b": 20.452, "c": 3.32}, "sites": [["Sc", "2a", 0, 0, 0], ["Sc", "4g", 0.2813, 0, 0], ["Sc", "4i", 0, 0.166, 0], ["Sc", "4i", 0, 0.362, 0], ["Sc", "8p", 0.2419, 0.1711, 0], ["Pd", "8q", 0.1502, 0.403, 0.5], ["Ag", "2c", 0.5, 0, 0.5], ["Ag", "8q", 0.1092, 0.2599, 0.5], ["Ag", "8q", 0.1316, 0.0767, 0.5]], "relaxed_in": "r²SCAN", "starting_structure": "a calculated one from the Alexandria database"}, "values": {"filled_shells": {"Sc 3d": {"electrons_per_atom": 1.8, "centre_eV": -1.9, "lower_mark_eV": -5.2, "upper_mark_eV": -0.2}, "Pd 4d": {"electrons_per_atom": 9.3, "centre_eV": -3.76, "lower_mark_eV": -5.0, "upper_mark_eV": -2.9}, "Ag 4d": {"electrons_per_atom": 9.7, "centre_eV": -5.22, "lower_mark_eV": -5.7, "upper_mark_eV": -4.2}}, "states_at_the_fermi_level_per_eV_per_atom": 0.7, "mean_states_per_eV_per_atom_in_ranges_from_the_fermi_level": {"−1.5 to 0 eV": 0.5, "−0.3 to 0 eV": 0.71, "0 to 0.3 eV": 0.78, "0 to 1.5 eV": 0.94}, "shares_at_the_fermi_level_percent": {"Sc 3d": 65, "Ag 4d": 3, "Pd 4d": 2, "the rest": 30}, "states_at_the_fermi_level_per_eV_per_atom_of_its_element": {"Sc 3d": 0.98, "Pd 4d": 0.093, "Ag 4d": 0.062}}, "ground_state": {"method": "r²SCAN", "program": "our DFT code", "energy_above_hull_meV_per_atom": 33, "magnetic_order": "none"}, "notes_on_the_results": {"notes": ["Within 1.5 eV of the Fermi level the density of states, per eV and atom and averaged over about 0.1 eV, is highest (1.20) at +0.70 eV. Within 1.5 eV of the Fermi level it is lowest (0.30) at −1.35 eV."]}, "run_times": {"this_property": ["Our DFT code, r²SCAN single point with density of states (24 atoms, 176 k-points, 720-point k-mesh for the density of states): 3.4 min on 16 vCPUs (Intel Xeon)."]}}